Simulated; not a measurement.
{"title": "A matched pair for the selective deposition of Ru: Ru(EtCp)₂, with no inhibitor, on WC(0001) and on SiOCH", "precursor": "Ru(EtCp)₂ [bis(ethylcyclopentadienyl)ruthenium]", "co-reactant": "H₂ [hydrogen]", "series": ["Selective deposition: Ru(EtCp)₂ [bis(ethylcyclopentadienyl)ruthenium], with no inhibitor, on two surfaces. The first is each member in turn, and the second is methylated amorphous SiO₂ (a model of SiOCH), with 2.8 Si–CH₃ and 1.4 OH per nm²"], "method": "Plane-wave PAW DFT, on periodic slabs. Learned potentials quenched any glass and proposed the poses and paths, and r²SCAN+rVV10 refined the lowest, so it gives the structures, bond lengths and charges. The other functionals' energies are single points on those structures, with hybrids only where the slab has a gap. A lower pose or path may exist, and only a few sorts of first reaction were searched.", "known_errors": "Such calculations failed our test of whether they predict a measured selectivity. A kinetic rule, which we fixed beforehand, turned their energies into a call of growth on one surface, on the other, or with no selectivity. It was right for 22 of 50 published cases (44%), where always saying “no selectivity” is right for 25. Of the 25 selective cases it got 6 and had 3 backwards, and it called 9 of the other 25 selective. Where all the functionals agreed it was right for 19 of 38. On 24 further cases it got 11, as does that same guess. This tests the slabs, the energies and that rule together, and says nothing of any one energy's accuracy. The simpler comparisons of rates that are given here weren't tested themselves, and neither they nor the methods' agreement should be read as a forecast of whether or where a film grows. Each surface is one small, ideal patch, which is taken to stay as it is. A rate is that of the most reactive site that was found, however scarce, so a face with few such sites can seem as reactive as one with many. Steps, grain boundaries, dirt, later reactions, the precursor's decomposition in the gas and the growth of nuclei are left out, so a ratio of first steps' rates isn't a film's selectivity. This method's transition states missed our check against measurements: r²SCAN+rVV10 put 18 of 19, mostly of small molecules on silicon and metals, lower against the gas than experiments do, and was off by 0.38 eV on average (76% of their mean size, or 3.7 decades in a rate at 250 °C), and rev-vdW-DF2 by 0.30 eV (59%). A second check judged r²SCAN+rVV10's mean errors by pass marks that we fixed beforehand. Its measurements are mostly of small molecules, and its desorptions mostly of weakly bound ones, near 200 K. The 55 free-energy barriers to desorption from metals were 22% off, mostly too high, which passes, but is no better than guessing one value for all (rev-vdW-DF2 was 30% off, mostly too low, and misses). Without Au and Ag r²SCAN+rVV10's error is 32%, which would miss. The 31 on bare oxides and graphite were 18% off, which passes (rev-vdW-DF2 was 29% off, and misses). The 20 prefactors of desorption were 1.5 decades off, mostly too high, which only just passes, but is no better than guessing one value for all. The 16 free-energy barriers to a first reaction on metals were 26% off, mostly too low, which misses (rev-vdW-DF2 was 26% off, mostly too low, and misses). The 14 free-energy barriers to a layer's decomposition on metals were 51% off, mostly too high, which misses, and is no better than guessing one value for all (rev-vdW-DF2 was 50% off, and misses). The worst was four times too high, in a perfect layer that left its fragments no free site, and 3 more layers gave no value. The 10 chances that a precursor reacts at a collision were 4.2 decades off, too high in 8, which misses, and is no better than guessing one value for all (rev-vdW-DF2 was 4.0 decades off, too high in 8, and misses). About half of those references are our estimates from the dose that saturates a face, whereas the calculation is for its best site. The 12 chances that H₂ or CH₄ reacts at a collision with a metal were 1.6 decades off, too high in 12, which passes (rev-vdW-DF2 was 1.0 decades off, too high in 10, and passes). The 43 full layers' densities were 27% off, which misses. On metals the outcome was right for 42 of 43 molecules that react on heating, and 18 of 27 that leave whole, which misses. Another 5 of its slowest cases hadn't ended. No rate was checked for a precursor of Mo, Ru or Hf, on a native oxide, or for any precursor on a layer. The SiOCH slab may not be in its lowest form. ", "definitions": "Energies are electronic ones, in eV, with no zero-point term. A binding energy, a top and a reaction energy count from the surface and the molecule apart, and are negative where they lie lower. A reaction's top is its highest saddle, or what stands in for one, and its products may lie higher still. Its barrier is that top above the whole molecule's bound state, as it's given. No barrier was searched between that state and the gas or a path's start, so the desorption barrier is taken as the binding's size. A reaction's values are those of the site where its path was followed, and its product may lie lower at another. A table of the fastest reaction's rates takes each method's own fastest at each temperature. A star marks what is bound to the surface, and ·H a molecule or ligand that has taken up a hydrogen.", "rates": {"about": "Rates are by transition-state theory, from each named method's energies on r²SCAN+rVV10's structures, with a value for each temperature. The spread is the range of the methods' logarithms. rev-vdW-DF2 and optB88-vdW are close kin, so their agreement shows little. Gases are ideal, with their translation, rigid rotation, symmetry number and spin. Calculated vibrations are r²SCAN+rVV10's harmonic ones, of the whole molecule and of the surface's light atoms that it engages. A small imaginary one counts as real, and any under 50 cm⁻¹ is raised to that. Every site is taken to cover 0.2 nm², to match the calculated one, to ignore its neighbours and to trap each molecule that strikes it while it's empty. Desorption follows from that by detailed balance. “At once” marks a constant over kT/h, about 10¹³ s⁻¹, where this theory fails and no spread is given. A reaction's rate is how fast an unreacted site is converted for good, if that were its only reaction. A product can fall back until its by-product leaves, or until a further step uses it up, which is assumed to take a second. Only the time that a site spends unreacted is counted, so a rate can exceed that step's. An H atom that splits off an arriving molecule on a metal is assumed not to return. The rate includes the wait for a molecule, so it can't exceed the collisions, and methods that all reach that limit may still differ on the barrier. Tunnelling, other conformers and a weakly bound molecule's free gliding are left out, so the spread isn't the whole error. These are single steps on an ideal face, and not rates of growth.", "celsius": [150, 250, 350], "pressures_Pa": {"precursor": 10, "co-reactant": 100}}, "surfaces": {"WC(0001)": {"is": "bare WC(0001), ending in W", "work_function_eV": {"r²SCAN+rVV10": 5.17}}, "SiOCH": {"is": "methylated amorphous SiO₂ (a model of SiOCH), with 2.8 Si–CH₃ and 1.4 OH per nm²", "note": "This is one patch of 1.5 nm² of one glass, whose sites differ from each other and from other patches'. It has strained small rings, and hollows about 5 Å deep. Its methyls are all on top, where a real low-k film also has them inside, and often pores.", "slab's_band_edges_from_the_vacuum_eV": {"r²SCAN+rVV10": {"highest_filled": -7.73, "lowest_empty": -1.43}, "HSE06-D3(BJ)": {"highest_filled": -8.57, "lowest_empty": -1.24}}}}, "precursor_on_the_clean_surfaces": {"WC(0001)": {"cell": "0.88 nm², 84 atoms before the gas, 3×3 k-points and 510 eV", "doubts": ["Some of these results are doubtful; see the notes after them."], "whole_molecule": {"held_by": "2 bonds between its Ru and the face's W and 9 bonds between its C and the face's W", "shortest_distances_Å": {"its Ru to the face's W": 2.64, "its C to the face's W": 2.2}, "its_most_stretched_bond": "Ru–C, by 48%", "bader_charge_of_the_bound_molecule_e": -2.18, "binding_energy_eV": {"r²SCAN+rVV10": -3.23, "rev-vdW-DF2": -3.03, "optB88-vdW": -2.89, "spread": "0.34 eV (11%)"}, "vibrations": "calculated", "desorption": {"log10_prefactor_per_second_at_250_C": 18.9, "log10_rate_constant_per_second": {"r²SCAN+rVV10": [-21.7, -13.9, -8.7], "rev-vdW-DF2": [-19.3, -7.0], "optB88-vdW": [-17.7, -10.7, -6.0]}}}, "fastest_reaction_by_r²SCAN+rVV10_at_250_C": {"equation": "Ru(EtCp)₂ → C₁₄H₁₇Ru* + H*, by C–H scission", "doubts": ["Some of these results are doubtful; see the notes after them."], "sort": "scission of one of its C–H bonds", "lengths_at_its_top_Å": {"C–H, parting": 1.48}, "bader_charge_of_the_gas's_atoms_at_its_end_e": -2.8, "barrier_eV": {"r²SCAN+rVV10": 0.57, "rev-vdW-DF2": 0.55, "optB88-vdW": 0.5, "spread": "0.07 eV (12%)"}, "reaction_energy_eV": {"r²SCAN+rVV10": -3.79, "rev-vdW-DF2": -3.48, "optB88-vdW": -3.42, "spread": "0.37 eV (10%)"}, "vibrations": "calculated", "log10_prefactor_per_second_at_250_C": 14.1, "notes_on_the_results": {"doubts": ["On its path the molecule comes near its periodic image, so the values include that contact."]}}, "log10_rate_of_the_fastest_reaction_per_site_per_second": {"r²SCAN+rVV10": [4.2, 4.1, 4.1], "rev-vdW-DF2": [4.2, 4.1, 4.1], "optB88-vdW": [4.2, 4.1, 4.1], "spread": [0.0, 0.0, 0.0]}, "notes_on_the_results": {"doubts": ["The bound molecule comes within 2.2 Å of its periodic image, so its energy includes that contact.", "The bound molecule has a bond far longer than in the gas (Ru–C, by 48%), so it's only loosely called whole. Its binding, and the barriers that count from it, are those of a molecule that has already opened or partly come apart."]}}, "SiOCH": {"cell": "1.45 nm², 109 atoms before the gas, 1×1 k-points and 540 eV", "whole_molecule": {"held_by": "no bond or hydrogen bond, going by distances", "shortest_distances_Å": {"its C to the face's H": 2.1}, "bader_charge_of_the_bound_molecule_e": 0.03, "binding_energy_eV": {"r²SCAN+rVV10": -0.84, "rev-vdW-DF2": -0.77, "optB88-vdW": -1.1, "HSE06-D3(BJ)": -0.97, "ωB97M-V": -0.9, "spread": "0.33 eV (39%)"}, "vibrations": "calculated", "desorption": {"log10_prefactor_per_second_at_250_C": 17.3, "log10_rate_constant_per_second": {"r²SCAN+rVV10": [8.6, 10.3, 11.4], "rev-vdW-DF2": [9.3, 10.9, 11.9], "optB88-vdW": [5.5, 7.8, 9.3], "HSE06-D3(BJ)": [7.0, 9.0, 10.3], "ωB97M-V": [7.8, 9.6, 10.8], "spread": [3.8, 3.1, 2.6]}}}, "fastest_reaction_by_r²SCAN+rVV10_at_250_C": {"equation": "O–H* + Ru(EtCp)₂ → O–Ru(EtCp)* + EtCpH", "doubts": ["Some of these results are doubtful; see the notes after them."], "sort": "exchange of its EtCp with the face's O–H", "lengths_at_its_top_Å": {"O–H, parting": 1.24, "H–C, forming": 1.35, "Ru–O, forming": 2.17}, "barrier_eV": {"r²SCAN+rVV10": 2.02, "rev-vdW-DF2": 1.98, "optB88-vdW": 1.91, "HSE06-D3(BJ)": 2.21, "ωB97M-V": 2.35, "spread": "0.44 eV (22%)"}, "reaction_energy_with_the_by_product_in_the_gas_eV": {"r²SCAN+rVV10": 1.98, "rev-vdW-DF2": 1.89, "optB88-vdW": 1.57, "HSE06-D3(BJ)": 1.96, "ωB97M-V": 2.02, "spread": "0.45 eV (23%)"}, "desorption_barrier_of_the_by_product_eV": {"r²SCAN+rVV10": 1.73, "rev-vdW-DF2": 1.62, "optB88-vdW": 1.71, "HSE06-D3(BJ)": 1.57, "ωB97M-V": 1.57, "spread": "0.16 eV (9%)"}, "vibrations": "calculated", "log10_prefactor_per_second_at_250_C": 12.2, "notes_on_the_results": {"doubts": ["A stretch of its way has no located saddle, and a higher one may lie there."]}}, "log10_rate_of_the_fastest_reaction_per_site_per_second": {"r²SCAN+rVV10": [-18.6, -14.5, -11.5], "rev-vdW-DF2": [-17.8, -13.6, -10.9], "optB88-vdW": [-13.9, -10.6, -8.3], "HSE06-D3(BJ)": [-18.7, -14.3, -11.4], "ωB97M-V": [-19.5, -15.1, -12.5], "spread": [5.6, 4.5, 4.2]}}}, "co_reactant_on_the_clean_surface": {"WC(0001)": {"cell": "0.88 nm², 84 atoms before the gas, 3×3 k-points and 510 eV", "whole_molecule": {"held_by": "2 bonds between its H and the face's W", "shortest_distances_Å": {"its H to the face's W": 1.9}, "its_most_stretched_bond": "H–H, by 14%", "bader_charge_of_the_bound_molecule_e": -0.13, "binding_energy_eV": {"r²SCAN+rVV10": -0.54, "rev-vdW-DF2": -0.45, "optB88-vdW": -0.41, "spread": "0.13 eV (24%)"}, "vibrations": "calculated", "desorption": {"log10_prefactor_per_second_at_250_C": 14.5, "log10_rate_constant_per_second": {"r²SCAN+rVV10": [9.1, 10.2, 10.9], "rev-vdW-DF2": [10.1, 11.0, 11.5], "optB88-vdW": [10.7, 11.4, 11.9], "spread": [1.6, 1.2, 1.0]}}}, "fastest_reaction_by_r²SCAN+rVV10_at_250_C": {"equation": "H₂ → H* + H*", "doubts": ["Some of these results are doubtful; see the notes after them."], "sort": "scission of its H–H bond", "lengths_at_its_top_Å": {"H–H, parting": 1.17}, "bader_charge_of_the_gas's_atoms_at_its_end_e": -1.15, "barrier_eV": {"r²SCAN+rVV10": 0.18, "rev-vdW-DF2": 0.19, "optB88-vdW": 0.21, "spread": "0.03 eV (17%)"}, "top_eV": {"r²SCAN+rVV10": -0.35, "rev-vdW-DF2": -0.26, "optB88-vdW": -0.2, "spread": "0.15 eV (43%)"}, "reaction_energy_eV": {"r²SCAN+rVV10": -2.3, "rev-vdW-DF2": -2.0, "optB88-vdW": -1.91, "spread": "0.39 eV (17%)"}, "vibrations": "calculated", "log10_prefactor_per_second_at_250_C": 12.6, "notes_on_the_results": {"doubts": ["Its reaction energy is that of a lower form of the product, to which no way was calculated."]}}, "log10_rate_of_the_fastest_reaction_per_site_per_second": {"r²SCAN+rVV10": [6.3, 6.2, 6.1], "rev-vdW-DF2": [6.2, 6.1, 5.9], "optB88-vdW": [6.1, 5.9, 5.6], "spread": [0.2, 0.3, 0.5]}}}, "co_reactant_on_what_the_precursor_leaves_at_250_C": {"SiOCH": {"the_fragment": "It's the product of O–H* + Ru(EtCp)₂ → O–Ru(EtCp)* + EtCpH. The fragment is taken as given. By r²SCAN+rVV10 at 250 °C and 10 Pa it forms at 10^-14.5 s⁻¹ for each site. That first reaction has doubts of its own. An atom that is called the face's may be the fragment's.", "cell": "1.45 nm², 125 atoms before the gas, 1×1 k-points and 540 eV", "whole_molecule": {"held_by": "2 bonds between its H and the face's Ru", "shortest_distances_Å": {"its H to the face's Ru": 1.72}, "its_most_stretched_bond": "H–H, by 15%", "bader_charge_of_the_bound_molecule_e": -0.03, "binding_energy_eV": {"r²SCAN+rVV10": -0.53, "rev-vdW-DF2": -0.43, "optB88-vdW": -0.41, "HSE06-D3(BJ)": -0.53, "ωB97M-V": -0.49, "spread": "0.12 eV (23%)"}, "vibrations": "calculated", "desorption": {"log10_prefactor_per_second_at_250_C": 15.3, "log10_rate_constant_per_second": {"r²SCAN+rVV10": [10.1, 11.1, 11.8], "rev-vdW-DF2": [11.3, 12.1, 12.6], "optB88-vdW": [11.5, 12.2, 12.7], "HSE06-D3(BJ)": [10.1, 11.1, 11.8], "ωB97M-V": [10.6, 11.5, 12.1], "spread": [1.4, 1.1, 0.9]}}}, "fastest_reaction_by_r²SCAN+rVV10_at_250_C": {"equation": "Ru(EtCp)* + H₂ → RuH* + EtCpH", "doubts": ["Some of these results are doubtful; see the notes after them."], "sort": "transfer of its hydrogen to the fragment's EtCp", "lengths_at_its_top_Å": {"H–H, parting": 2.02, "H–C, forming": 1.5, "Ru–H, forming": 1.54}, "reaction_energy_with_the_by_product_in_the_gas_eV": {"r²SCAN+rVV10": 3.14, "rev-vdW-DF2": 3.48, "optB88-vdW": 3.49, "HSE06-D3(BJ)": 3.05, "ωB97M-V": 3.08, "spread": "0.44 eV (14%)"}, "the_same_with_the_product_settled_to_a_lower_form_which_the_rates_do_not_use_eV": {"r²SCAN+rVV10": 3.03, "rev-vdW-DF2": 3.35, "optB88-vdW": 3.36, "HSE06-D3(BJ)": 2.93, "ωB97M-V": 2.91, "spread": "0.45 eV (15%)"}, "desorption_barrier_of_the_by_product_eV": {"r²SCAN+rVV10": 3.23, "rev-vdW-DF2": 3.51, "optB88-vdW": 3.51, "HSE06-D3(BJ)": 3.06, "ωB97M-V": 2.91, "spread": "0.60 eV (19%)"}, "vibrations": "calculated", "log10_prefactor_per_second_at_250_C": 13.3, "notes_on_the_results": {"doubts": ["By r²SCAN+rVV10 at 250 °C its product mostly falls back, so its rate rests on the assumed further step, and would be higher if that is quicker.", "Another proposed path, which might be lower, came to nothing in DFT.", "The total spin changes on its way, and that crossing wasn't calculated."]}}, "other_reactions": [{"equation": "Ru(EtCp)* + H₂ → RuH(EtCp)* + H*, with that H on an atom that held the fragment", "doubts": ["Some of these results are doubtful; see the notes after them."], "r²SCAN+rVV10": {"reaction_energy_eV": 0.22}, "notes_on_the_results": {"doubts": ["At 250 °C its product mostly falls back.", "Its reaction energy is that of a lower form of the product, to which no way was calculated."]}}]}}, "comparison": {"about": "These are calculated steps on ideal slabs, and no forecast of whether or where a film grows, even where the methods agree. A rule that we built on such steps called 22 of 50 published cases of selective deposition rightly (44%), where always saying “no selectivity” gets 25. What follows comes from the same states as the rates above. The precursor's uptake is how often an empty site gains it for at least a second. Where the bound molecule stays that long, every collision is assumed to count, less any that a calculated saddle before that state turns back. Otherwise it's the collisions times the chance of its likeliest reaction that leaves its central atom there. It has a range where a product can fall back or carry that atom off, or where the whole molecule, if it ignored its neighbours, would fill most sites but leaves within a second, as the further step that uses that state up takes a second or no time. Where r²SCAN+rVV10 has a by-product leave within that second, its calculated exit is the further step, and gives no range.", "log10_of_the_precursor's_uptake_on_WC(0001)_over_that_on_SiOCH": {"r²SCAN+rVV10": ["18.8 to 22.8", 18.6, 15.6], "rev-vdW-DF2": ["19.1 to 22.0", 17.8, 15.0], "optB88-vdW": ["14.4 to 18.1", 14.7, 12.4], "spread": [4.7, 3.9, 3.2]}, "at_250_C": "By r²SCAN+rVV10, on WC(0001) the precursor binds by 3.2 eV and stays, and is assumed to be taken up at every collision, which is an upper limit, as any barrier on its way in is left out. On WC(0001) its bound state already has a bond far longer than in the gas, and so is partly reacted. On SiOCH the precursor is taken up by reacting (O–H* + Ru(EtCp)₂ → O–Ru(EtCp)* + EtCpH), at under 10^-10 s⁻¹. On SiOCH part of that reaction's way has no calculated top, so the rate may be too high. Its calculated uptake is at least tenfold faster on WC(0001) by all 3 methods."}, "run_times": {"about": "Measured hours of all the calculations that this pair draws on, most of which other records share. A card is a GPU.", "programs": ["dft", "dft", "PET-MAD-S 1.6.0", "dft-python", "simple-dftd3 1.7"], "r²SCAN+rVV10": {"core_hours": 493.46, "card_hours": 0.04}, "rev-vdW-DF2": {"core_hours": 30.22}, "optB88-vdW": {"core_hours": 28.12}, "HSE06-D3(BJ)": {"core_hours": 10.07, "card_hours": 0.12}, "ωB97M-V": {"core_hours": 32.08, "card_hours": 0.28}, "searches, and other runs": {"core_hours": 193.32, "card_hours": 0.1}}}